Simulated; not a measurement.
{"formula": "BaMnV2O8", "space_group": "C2/m", "property": "dielectric response", "method": {"name": "r²SCAN+U (U = 1.7 eV on Mn and 1 eV on V) finite displacements for the vibrations and the Born charges, by forces and Berry phases, and HSE06 perturbation theory for the electronic permittivity, at 0 K, in its magnetic order", "program": "dft", "known_error": "In our tests of this method on magnetic insulators in which HSE06 gave a value, most of them with a U, the electronic permittivity was typically 5% from the measured one (12 crystals, whose mean errors reached 10%), and the static one typically 7% (15, many measured at room temperature, whose mean errors reached 21%)."}, "notes": ["Perturbation theory here doesn't take r²SCAN with spin, so the electronic permittivity is HSE06's, on the same structure.", "The indices and the reflectance, at normal incidence, hold well below the gap and above the vibrations, and the polarisability is by Clausius and Mossotti's relation. A single permittivity is a mean over directions, and the single index and the reflectance follow from the mean electronic permittivity. The principal indices are listed lowest first, and the birefringence is their spread.", "Tensors have x along a and y in the plane of a and b, and a Born tensor is that of the atom at its site's listed position, with a row for each direction of the field. An element's sites are numbered in the structure's order.", "The listed frequencies are harmonic, at Γ and transverse, with each degenerate set given once. Stability away from Γ wasn't calculated.", "The remaining notes are on the crystal's structure and ground state.", "In our tests on oxides, the gap in r²SCAN with a U missed measured ones by 0.5 eV on average, and was about as often too wide as too narrow.", "r²SCAN+U can choose the wrong magnetic order, or give one to a crystal that really has none."], "caution": "The crystal's structure or ground state is in some doubt; see the notes after the results.", "values": {"static_permittivity": 12.1, "electronic_permittivity": 4.23, "ionic_permittivity": 7.83, "refractive_index": 2.06, "principal_refractive_indices": [1.954, 2.064, 2.145], "birefringence": 0.191, "reflectance_below_the_gap": 0.119, "electronic_polarisability_Å3_per_formula_unit": 21.6, "static_permittivity_tensor": [[11.8, 0, -0.16], [0, 15.8, 0], [-0.16, 0, 8.51]], "electronic_permittivity_tensor": [[4.26, 0, 0.01], [0, 4.6, 0], [0.01, 0, 3.82]], "born_charges_e": [{"site": "Ba", "mean": 2.89, "tensor": [[2.37, 0, 0.25], [0, 2.47, 0], [-0.4, 0, 3.82]]}, {"site": "Mn", "mean": 5.33, "tensor": [[5.99, 0, -1.69], [0, 6.3, 0], [0.91, 0, 3.69]]}, {"site": "V", "mean": 4.36, "tensor": [[4.37, 0, 1.01], [0, 5.14, 0], [-0.42, 0, 3.57]]}, {"site": "O1", "mean": -2.04, "tensor": [[-4.1, 0, -1.94], [0, -0.65, 0], [-1.45, 0, -1.38]]}, {"site": "O2", "mean": -1.72, "tensor": [[-1.21, 0, 0.46], [0, -0.96, 0], [0.99, 0, -2.98]]}, {"site": "O3", "mean": -2.35, "tensor": [[-1.62, -1.62, 0.6], [-1.63, -3.96, 1.0], [0.31, 0.76, -1.49]]}], "infrared_active_frequencies_cm-1": [62, 68, 138, 172, 194, 250, 278, 329, 340, 359, 372, 450, 472, 506, 684, 747, 843, 917], "permittivity_that_each_adds": [1.51, 0.86, 0.96, 0.06, 0.13, 0.03, 0.27, 0.33, 0.12, 0.52, 0.05, 0.47, 0.3, 0.23, 0.98, 0.57, 0.36, 0.06], "other_optical_frequencies_cm-1": [121, 137, 167, 197, 241, 325, 368, 398, 404, 440, 473, 736, 801, 926, 953], "highest_polar_longitudinal_frequency_cm-1": 984}, "structure": {"cell": {"a": 8.49, "b": 5.486, "c": 7.532, "beta": 94.38}, "sites": [["Ba", "2a", 0, 0, 0], ["Mn", "2c", 0, 0, 0.5], ["V", "4i", 0.3724, 0, 0.6981], ["O", "4i", 0.2191, 0, 0.5411], ["O", "4i", 0.3159, 0, 0.9039], ["O", "8j", 0.0125, 0.2382, 0.3203]], "relaxed_in": "r²SCAN+U (U = 1.7 eV on Mn and 1 eV on V)", "starting_structure": "a calculated one, made by putting other elements into a structure from the Materials Project or the Crystallography Open Database and relaxing it with the learned potential PET-OMat"}, "ground_state": {"method": "r²SCAN+U", "program": "dft", "energy_above_hull_meV_per_atom": 0, "magnetic_order": "ferromagnetic", "kind_of_order_is_decided_in_this_method": false}, "notes_on_the_results": {"notes": ["Of the 7.83 that the ions add to the mean permittivity, 1.51 comes from the vibration at 62 cm⁻¹ (kinetic energy 61% Ba and 25% O), 0.98 from that at 684 cm⁻¹ (62% O and 37% V) and 0.96 from that at 138 cm⁻¹ (59% Ba, 25% O and 14% V). The polar vibrations' mean frequency, weighted by what each adds and taken over inverse squares, is 109 cm⁻¹.", "The lowest optical vibration's kinetic energy is 61% Ba and 25% O, and the highest one's 70% O and 30% V.", "The structure's symmetry forbids piezoelectricity.", "For comparison, the crystal was relaxed again and calculated wholly in PBEsol, with a U of 3.9 eV on Mn and 2.4 eV on V. Its volume there is 0.9% smaller. Its gap on the k-mesh is then 1.86 eV. That gives a mean electronic permittivity of 4.85 and a static one of 13.7, with the lowest vibration at 49 cm⁻¹. That relaxation, and any run in PBEsol with phonons or Berry phases, count in this record's times, but not in its values.", "The remaining notes are on the crystal's structure and ground state.", "The magnetic order is undecided, since the lowest states are too close to rank with confidence.", "The gap depends on the order: in r²SCAN+U and on the same k-points, another state, with opposed spins and no net moment, has a gap that is 0.08 eV wider."]}, "run_times": {"this_property": ["r²SCAN+U finite-difference Γ-point phonons with their ground state (12 atoms, 96 k-points, spin-polarised): 2.0 min on 16 vCPUs (AMD EPYC).", "r²SCAN+U single point with Berry-phase polarisation, 23 runs (12 atoms, 144 k-points, spin-polarised): 9 to 24 s each on 16 vCPUs, summing to 5.9 min.", "HSE06 single point (12 atoms, 30 k-points, spin-polarised): 19 s on 16 vCPUs (Intel Xeon).", "HSE06 DFPT permittivity and Born charges with their ground state (12 atoms, 30 k-points, further k-points of its own for the field's response, spin-polarised): 3.6 min on 16 vCPUs (AMD EPYC).", "PBEsol+U single point, 2 runs (12 atoms, spin-polarised): 12 s (63 k-points) and 25 s (240 k-points) on 4 vCPUs (AMD EPYC).", "PBEsol+U relaxation (12 atoms, 63 k-points, spin-polarised, 7 steps): 11 s on 16 vCPUs (AMD EPYC).", "PBEsol+U single point with band energies, 2 runs (12 atoms, 240 k-points, spin-polarised): 12 s (bands at 114 k-points) and 14 s (bands at 38 k-points) on 16 vCPUs (AMD EPYC).", "PBEsol+U DFPT Γ-point phonons, permittivity and Born charges with their ground state (12 atoms, 96 k-points, further k-points of its own for the field's response, spin-polarised): 65 s on 16 vCPUs (Intel Xeon).", "PBEsol+U DFPT Γ-point phonons with their ground state (12 atoms, 360 k-points, spin-polarised): 1.8 min on 16 vCPUs (AMD EPYC).", "Together these used 4.1 vCPU-hours."]}}